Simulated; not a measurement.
{"formula": "SmNiAs", "space_group": "P-6m2", "property": "electric field gradients and quadrupole couplings", "method": {"name": "r²SCAN", "program": "our DFT code", "known_error": "In our tests on 74 crystals, 83 quadrupole couplings of various elements lay typically 10% from the measured ones, and within 25% four times in five, though small ones can be far off."}, "notes": ["The gradients are for atoms at rest. Vzz is the tensor's principal value of largest size. A coupling is the size of eQVzz/h, for the isotope's tabulated quadrupole moment Q (Stone, IAEA, INDC(NDS)-0833, 2021).", "The gradient at Ni is less sure than the known error says. In our repeats of gradients over 0.3 × 10²¹ V/m² that passed our other checks, our DFT code's and VASP's sizes differed by over a quarter at 17 of 48 sites of Ni and 12 of 44 of Ir, against 4% of all others.", "In our tests on five metals of lanthanides with 4f in the core, each relaxed in both codes, our DFT code's and VASP's gradients at atoms other than the lanthanide and Pt differed by up to a quarter, and small ones and their asymmetries by more.", "Any hyperfine field from the 4f moments of Sm is left out.", "The remaining notes are on the crystal's structure and ground state.", "A real form can lie above another if it is made at high pressure or temperature. DFT can also misrank two forms, as r²SCAN puts rutile above anatase, and hcp Co above bcc.", "Sm is calculated as trivalent, with its 4f electrons held in the core, so their moment and levels are left out. Its PAW file is pslibrary's, regenerated with an added f projector that was set by agreement with VASP."], "caution": "Some of these results are doubtful; see the notes after them.", "structure": {"cell": {"a": 4.056, "c": 4.007}, "sites": [["Sm", "1a", 0, 0, 0], ["Ni", "1d", "1/3", "2/3", 0.5], ["As", "1f", "2/3", "1/3", 0.5]], "relaxed_in": "r²SCAN", "starting_structure": "a calculated one from the Materials Project"}, "values": {"sites": {"Sm": {"Vzz_1e21_V_per_m2": null}, "Ni": {"Vzz_1e21_V_per_m2": 5.2, "asymmetry": 0.0, "isotope": "61Ni", "quadrupole_coupling_size_MHz": 20.4, "highest_NQR_line_MHz": 10.2}, "As": {"Vzz_1e21_V_per_m2": -3.04, "asymmetry": 0.0, "Vzz_axis": "along c", "isotope": "75As", "quadrupole_coupling_size_MHz": 22.9, "highest_NQR_line_MHz": 11.4}}}, "ground_state": {"method": "r²SCAN", "program": "our DFT code", "energy_above_hull_meV_per_atom": 45, "magnetic_order_without_4f_moments": "none"}, "notes_on_the_results": {"notes": ["In 10²¹ V/m², Vzz comes out as −0.57 (asymmetry 0.00) at Sm. That isn't given as a value, since the 4f electrons are frozen as a round shell, which leaves out their own gradient.", "By Löwdin's projections, As's p orbital along the axis of Vzz holds 1.38 electrons, and the two across it 1.31 each on average. These counts move charge from anions to cations, so they compare only between sites with like neighbours, and to about 0.03 electron. In our tests an imbalance of under 0.2 electron followed the gradient poorly.", "At Ni, a coarser mesh of k-points may change the gradient by up to a quarter, or by 0.04 × 10²¹ V/m² where it is small.", "The remaining notes are on the crystal's structure and ground state.", "Another structure of this formula, one built by analogy with a form of SmPdAs, in space group P6_3/mmc, lies 9 meV per atom below the crystal."]}, "run_times": {"this_property": ["Our DFT code, r²SCAN single point with electric field gradients (3 atoms, 28×28×28 k-mesh): 28 s on 16 vCPUs (AMD EPYC).", "Our DFT code, r²SCAN single point with electric field gradients (3 atoms, 20×20×20 k-mesh): 32 s on 4 vCPUs (AMD EPYC).", "Our DFT code, r²SCAN single point (3 atoms, 4,352 k-points): 23 s on 4 vCPUs (AMD EPYC).", "Together these used 11 vCPU-minutes."]}}